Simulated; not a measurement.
{"formula": "Fe2PtCu", "space_group": "I4/mmm", "property": "plasma frequency and Fermi velocity", "method": {"name": "r²SCAN", "program": "The DFT code and BoltzTraP2 26.3.1", "known_error": "In our tests on 28 metals, its plasma frequencies missed the measured ones by 13% in the median and were mostly too high, most of all in the magnets Fe and FeSn, at 1.7 and 2.6 times the measured."}, "notes": ["BoltzTraP2 interpolated the bands from 330 irreducible k-points. The sums over the Fermi surface are at 300 K, without spin–orbit coupling. The plasma frequency is Drude's, unscreened. All electrons are taken to have one mean free path λ, which isn't calculated. Correlations that make electrons heavier are left out.", "These are the figures of the magnetic order that is given, and can change much with that order.", "The remaining notes are on the crystal's structure and ground state.", "r²SCAN puts the magnetic metals Cr, Fe and Co too low in energy beside many of their compounds, so one that has been made can seem unstable, most of all where that element is among its competing phases.", "r²SCAN can give a metal moments that are too large, or that the real one lacks, and can choose the wrong order."], "structure": {"cell": {"a": 3.668, "c": 7.667}, "sites": [["Fe", "4d", 0, 0.5, 0.25], ["Pt", "2a", 0, 0, 0], ["Cu", "2b", 0, 0, 0.5]], "relaxed_in": "r²SCAN", "starting_structure": "a calculated one from the Alexandria database"}, "values": {"plasma_frequency_eV": 6.51, "rms_fermi_velocity_1e5_m_per_s": 6.01, "resistivity_times_mean_free_path_1e-16_ohm_m2": 8.62, "lowest_plasma_frequency_eV": 6.44, "highest_plasma_frequency_eV": 6.64, "resistivity_times_mean_free_path_along_best_axis_1e-16_ohm_m2": 8.45, "resistivity_times_mean_free_path_along_worst_axis_1e-16_ohm_m2": 8.97, "spin_polarisation_of_current_percent": 47}, "ground_state": {"method": "r²SCAN", "program": "dft", "energy_above_hull_meV_per_atom": 57, "magnetic_order": "ferromagnetic"}, "notes_on_the_results": {"notes": ["The plasma frequency is 6.44 eV in the ab plane and 6.64 along c, with a root mean square of 6.51.", "The resistivity times λ is 8.45 × 10⁻¹⁶ Ω m² in the ab plane and 8.97 along c, with a harmonic mean of 8.62.", "The mean plasma frequency is 5.58 eV for the majority spin and 3.34 eV for the minority spin, which add in squares. In these sums the two spins have 0.13 and 0.45 states per eV and atom, with root-mean-square velocities of 11.0 and 3.50 × 10⁵ m/s. With one relaxation time, the current's spin polarisation is 47%, in favour of the majority spin."]}, "run_times": {"this_property": ["r²SCAN single point with band energies (4 atoms, 3,888 k-points, bands at 153 k-points, spin-polarised): 37 s on 4 vCPUs (Intel Xeon).", "r²SCAN single point with band energies, 2 runs (4 atoms, 3,888 k-points, spin-polarised): 10 s (bands at 320 k-points) and 20 s (bands at 330 k-points) on 16 vCPUs.", "BoltzTraP2, band interpolation and Boltzmann transport, 2 runs (4 atoms, 8 bands): 21 s (330 irreducible k-points) and 22 s (153 irreducible k-points) on 4 vCPUs (AMD EPYC).", "Together these used 13 vCPU-minutes."]}}